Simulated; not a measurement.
{"formula": "Mg5Pd6Cu", "space_group": "Immm", "property": "relaxed structure and formation energy", "method": {"name": "r²SCAN", "program": "dft", "known_error": "On alloys and other crystals with few anions or none in our tests, it missed measured formation enthalpies by 0.05 eV per atom and volumes by 1.5% on average. Its competing phases and elements may have used any of our builds. Put on one zero, their energies agreed within 0.13 meV per atom in nine of ten, but about one magnetic run in fifty ended in another state."}, "notes": ["A learned potential took the relaxation's first steps, and DFT finished it. No distortion of lower symmetry was looked for, except any that an order of spins or orbitals brings, so the crystal may be unstable against one.", "The hull is built from a list of measured and predicted phases of these elements, in the same method. Most of those were relaxed by a learned potential and then loosely by DFT, which in a few left the potential's cell as it was.", "In our tests the cohesive energies of 22 transition metals missed by 0.4 eV per atom on average, and a compound carries its elements' errors in proportion.", "The states at the Fermi level are averaged over about 0.1 eV.", "A label such as Mg1 counts that element's sites, in the structure's order.", "The formation energy is relative to hcp Mg, fcc Pd (ferromagnetic in r²SCAN, unlike the real metal; the moments lower that metal by about 10 meV per Pd atom) and fcc Cu.", "Our list of phases has no other structure of this formula, so none was compared."], "caution": "Some of these results are doubtful; see the notes after them.", "structure": {"cell": {"a": 4.467, "b": 6.071, "c": 13.419}, "sites": [["Mg", "2a", 0, 0, 0], ["Mg", "4i", 0, 0, 0.3334], ["Mg", "4j", 0.5, 0, 0.166], ["Pd", "4h", 0, 0.2435, 0.5], ["Pd", "8l", 0, 0.2537, 0.1645], ["Cu", "2d", 0.5, 0, 0.5]], "relaxed_in": "r²SCAN", "before_relaxation": {"source": "a calculated one from the Alexandria database", "space_group": "Immm", "cell": {"a": 4.547, "b": 6.064, "c": 13.665}, "sites": [["Mg", "2a", 0, 0, 0], ["Mg", "4i", 0, 0, 0.3337], ["Mg", "4j", 0.5, 0, 0.1662], ["Pd", "4h", 0, 0.2448, 0.5], ["Pd", "8l", 0, 0.2531, 0.1649], ["Cu", "2d", 0.5, 0, 0.5]]}}, "values": {"formation_energy_eV_per_atom": -0.633, "energy_above_hull_meV_per_atom": 6, "cohesive_energy_eV_per_atom": 3.72, "band_gap_eV": 0.0, "states_at_fermi_level_per_eV_per_atom": 0.33, "unenhanced_sommerfeld_coefficient_mJ_per_K2_per_mol_of_atoms": 0.78, "density_g_per_cm3": 7.52, "volume_Å3_per_atom": 15.16, "magnetic_order": "none", "dimensions_of_bonding": 3, "is_polar": false, "nearest_neighbours_Å": {"Pd–Cu": 2.67, "Mg–Pd": 2.68}, "neighbours": {"Mg1": "8 Pd (4 at 2.69 and 4 at 2.72 Å), 2 Cu at 3.04 Å and 4 Mg at 3.15 Å", "Mg2": "8 Pd (2 at 2.68, 4 at 2.69 and 2 at 2.74 Å), 4 Mg (2 at 3.04 and 2 at 3.17 Å) and 2 Cu at 3.16 Å", "Mg3": "8 Pd (4 at 2.71 and 4 at 2.72 Å) and 6 Mg (2 at 3.04, 2 at 3.15 and 2 at 3.17 Å)", "Pd1": "2 Cu at 2.68 Å, 6 Mg (2 at 2.68 and 4 at 2.72 Å) and 6 Pd (1 at 2.96, 1 at 3.11 and 4 at 3.14 Å)", "Pd2": "1 Cu at 2.67 Å, 7 Mg at 2.69 to 2.74 Å and 6 Pd at 2.99 to 3.20 Å", "Cu": "8 Pd (4 at 2.67 and 4 at 2.68 Å) and 2 Mg at 3.04 Å"}, "lowest_mixture_of_other_formulas": [{"formula": "MgPd", "space_group": "Pm-3m", "share_of_atoms": 0.5, "formation_energy_eV_per_atom": -0.717, "structure_is_from": "the Materials Project"}, {"formula": "Mg2Pd3Cu", "space_group": "P-3m1", "share_of_atoms": 0.5, "formation_energy_eV_per_atom": -0.56, "structure_is_from": "Alexandria"}], "energy_above_that_mixture_meV_per_atom": 6}, "notes_on_the_results": {"notes": ["In a separate calculation of its elastic constants at 0 K, a strain lowered the structure's energy, so it came out mechanically unstable. These values are for it undistorted.", "The relaxed crystal is itself among the listed phases, one from Alexandria.", "No lower state came from starting with parallel spins."]}, "run_times": {"relaxation_and_ground_state": ["The learned potential PET-MAD, first guess at the structure, which DFT may not use (12 atoms): 12 s on 4 vCPUs (AMD EPYC).", "r²SCAN single point, 5 runs (12 atoms): from 15 s (200 k-points, light settings) to 33 s (480 k-points) on 4 vCPUs (AMD EPYC), summing to 1.9 min.", "r²SCAN relaxation, 2 runs (12 atoms): 12 s (480 k-points, 4 steps) and 17 s (192 k-points, 8 steps) on 16 vCPUs (AMD EPYC).", "r²SCAN single point with band energies (12 atoms, 243 k-points, bands at 220 k-points): 13 s on 16 vCPUs (AMD EPYC).", "Together these used 19 vCPU-minutes."]}}